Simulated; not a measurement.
{"formula": "EuRu2Ge2", "space_group": "I4/mmm", "property": "surface energy and work function", "of": {"face": "(1 0 1)", "terminations": ["Eu, with Ru at 0.99 Å beneath it as cut", "Ru, with Ge at 0.45 Å beneath it as cut"]}, "method": {"name": "r²SCAN on a slab", "program": "dft", "known_error": "In our r²SCAN tests on four faces of Fe and Ni, work functions were 0.25 to 1.0 eV too low, and Fe's mean surface energy matched measurement; other magnets' are untested."}, "notes": ["The slab was started in the crystal's magnetic order, and no other was tried at the face.", "The surface stress is rough: in our test on one face of a metal, it went from 0.8 to 1.9 N/m with the mesh and the thickness.", "The moments are sizes, for each element's outermost atoms, however deep those lie. Each is within a sphere whose radius is about 0.4 of its atom's shortest bond, so a change in that bond at the face changes the value by that alone.", "The cut breaks 17.0 Eu–Ge (3.33 Å), 17.0 Eu–Ru (3.31 Å), 8.5 Ru–Ge (2.43 Å) and 8.5 Ru–Ru (3.03 Å) bonds per nm², for the two new faces together.", "The slab's two sides differ, so its energy and stress are their means, and any pair of numbers is in the order of the terminations.", "The slab is bare and stoichiometric. A learned potential (PET-OMat) chose its cut and starting positions, from which r²SCAN relaxed it, with its middle held. A reconstruction may have been missed, and no other thickness was tried.", "The remaining notes are on the crystal's structure and ground state.", "r²SCAN puts Eu's filled 4f levels too high, which narrows the gap of a compound of divalent Eu or closes it, and its volume can be 5% too small.", "r²SCAN can choose the wrong magnetic order in a metal."], "structure": {"cell": {"a": 4.282, "c": 10.095}, "sites": [["Eu", "2a", 0, 0, 0], ["Ru", "4d", 0, 0.5, 0.25], ["Ge", "4e", 0, 0, 0.3633]], "relaxed_in": "r²SCAN", "starting_structure": "a calculated one from the Materials Project", "slab": {"atoms": 15, "thickness_A": 11.8, "surface_cell": {"a": 4.28, "b": 5.89, "gamma": 111.3}}}, "values": {"mean_surface_energy_J_per_m2": 1.88, "work_function_eV": [2.69, 4.44], "mean_tensile_surface_stress_averaged_over_directions_N_per_m": 0.9, "outer_atoms_move_out_from_slab_middle_A": [{"Eu": -0.2}, {"Ru": -0.18}], "moment_within_spheres_of_topmost_atoms_μB": [{"Eu": 6.83}, {"Eu": 6.67}], "their_moment_within_spheres_in_the_crystal_μB": [{"Eu": 6.75}, {"Eu": 6.75}]}, "ground_state": {"method": "r²SCAN", "program": "dft", "energy_above_hull_meV_per_atom": 0, "magnetic_order": "ferromagnetic"}, "notes_on_the_results": {"notes": ["Another cut of this face gives 1.87 J/m²."]}, "run_times": {"this_property": ["The learned potential PET-OMat, first guess at the structure, which DFT may not use (5 atoms): 7 s on 4 vCPUs (AMD EPYC).", "The learned potential PET-OMat, screening and relaxations of candidate slabs, 3 runs (at most 96 atoms): from 27 s (1 face) to 1.9 min (12 faces) on 16 vCPUs (AMD EPYC), summing to 2.8 min.", "r²SCAN relaxation in a fixed cell, 5 runs (spin-polarised, cell with vacuum): from 30 s (15 atoms, 81 k-points, 5 steps) to 2.4 min (30 atoms, 36 k-points, 4 steps) on 16 vCPUs (AMD EPYC), summing to 6.8 min.", "r²SCAN single point, 9 runs (spin-polarised): from 40 s (5 atoms, 2,873 k-points) to 1.7 min (15 atoms, 169 k-points, cell with vacuum) on 16 vCPUs (AMD EPYC), summing to 10 min.", "r²SCAN single point (5 atoms, 13×13×13 k-mesh, spin-polarised): 17 s on 4 vCPUs (AMD EPYC).", "Together these used 5.4 vCPU-hours.", "These runs were for 5 cuts of its faces together."]}}